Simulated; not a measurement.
{"formula": "SrNbF6", "space_group": "R-3m", "property": "Bader charges", "method": {"name": "r²SCAN, with Bader's analysis of the density", "program": "our DFT code", "known_error": "In our tests on over 100 crystals, our DFT code's and VASP's mean charges of an element differed by 0.01 e in the median, and by about 0.3 e at most, in perchlorates, where our DFT code's match a calculation with all the electrons."}, "notes": ["A Bader charge is not an oxidation state: in a salt it's usually smaller, and in an alloy it also counts how the atoms share the space.", "Our own script averages the atoms' charges, and gives any maximum of the density on a bond between two like atoms of a non-metal or metalloid to those atoms.", "The remaining notes are on the crystal's structure and ground state.", "r²SCAN can choose the wrong magnetic order, or give one to a crystal that really has none."], "caution": "The crystal's structure or ground state is in some doubt; see the notes after the results.", "values": {"mean_charges_e": {"Sr": 1.77, "Nb": 2.75, "F": -0.75}, "mean_basin_volumes_Å3": {"Sr": 17.9, "Nb": 10.6, "F": 17.6}}, "structure": {"cell": {"a": 6.337, "c": 14.621}, "sites": [["Sr", "3a", 0, 0, 0], ["Nb", "3b", 0, 0, 0.5], ["F", "18h", 0.1524, 0.8476, 0.5728]], "relaxed_in": "r²SCAN", "starting_structure": "a calculated one from the Open Quantum Materials Database"}, "ground_state": {"method": "r²SCAN", "program": "our DFT code", "energy_above_hull_meV_per_atom": 62, "magnetic_order": "ferromagnetic", "kind_of_order_is_decided_in_this_method": false}, "notes_on_the_results": {"notes": ["The basins leave out 21% of the cell, where the density is under 0.001 electrons per bohr³.", "The remaining notes are on the crystal's structure and ground state.", "The crystal's relaxation began in space group Fm-3m with 8 atoms in the primitive cell, and didn't keep that symmetry.", "The magnetic order is undecided, since the lowest states are too close to rank with confidence.", "The gap depends on the order: in r²SCAN and on the same k-points, another state, with opposed spins and no net moment, has a gap that is 0.07 eV wider.", "Without a U, the gap in r²SCAN of a compound with moments on an open d shell can be several times too narrow."]}, "run_times": {"this_property": ["Our DFT code, r²SCAN single point with Bader charges (8 atoms, 6×6×6 k-mesh, spin-polarised): 39 s on 4 vCPUs (Intel Xeon)."]}}